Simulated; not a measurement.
{"formula": "Cs2H2SiP4O14", "space_group": "P-1", "property": "Bader charges", "method": {"name": "r²SCAN, with Bader's analysis of the density", "program": "our DFT code", "known_error": "In our tests on over 100 crystals, our DFT code's and VASP's mean charges of an element differed by 0.01 e in the median, and by about 0.3 e at most, in perchlorates, where our DFT code's match a calculation with all the electrons."}, "notes": ["Sites are numbered by element in the order of the structure's list, and are given only where an element's atoms differ by 0.05 e or more.", "A Bader charge is not an oxidation state: in a salt it's usually smaller, and in an alloy it also counts how the atoms share the space.", "Our own script averages the atoms' charges, and gives any maximum of the density on a bond between two like atoms of a non-metal or metalloid to those atoms.", "The remaining notes are on the crystal's structure and ground state.", "The gap in r²SCAN is typically 20 to 30% too narrow, by our tests."], "structure": {"cell": {"a": 9.153, "b": 9.254, "c": 9.542, "alpha": 94.78, "beta": 111.03, "gamma": 112.84}, "sites": [["Cs", "2i", 0.2876, 0.2595, 0.4631], ["Cs", "2i", 0.3072, 0.6716, 0.7814], ["H", "2i", 0.0221, 0.753, 0.3706], ["H", "2i", 0.4229, 0.0674, 0.8131], ["Si", "1a", 0, 0, 0], ["Si", "1c", 0, 0.5, 0], ["P", "2i", 0.1909, 0.1223, 0.8007], ["P", "2i", 0.2061, 0.6525, 0.3527], ["P", "2i", 0.2562, 0.8588, 0.1422], ["P", "2i", 0.2601, 0.3557, 0.0635], ["O", "2i", 0.0673, 0.1464, 0.6644], ["O", "2i", 0.0823, 0.6828, 0.4153], ["O", "2i", 0.0973, 0.517, 0.201], ["O", "2i", 0.1051, 0.9942, 0.8757], ["O", "2i", 0.1395, 0.4238, 0.9664], ["O", "2i", 0.1397, 0.9408, 0.1403], ["O", "2i", 0.1501, 0.2029, 0.1003], ["O", "2i", 0.1548, 0.6963, 0.0195], ["O", "2i", 0.3041, 0.8161, 0.3082], ["O", "2i", 0.3121, 0.0781, 0.7482], ["O", "2i", 0.3154, 0.2869, 0.9375], ["O", "2i", 0.3347, 0.6205, 0.4749], ["O", "2i", 0.4224, 0.4698, 0.1988], ["O", "2i", 0.4225, 0.964, 0.1335]], "relaxed_in": "r²SCAN", "starting_structure": "a measured one from the Crystallography Open Database"}, "values": {"mean_charges_e": {"Cs": 0.93, "H": 0.69, "Si": 3.38, "P": 3.88, "O": -1.58}, "charges_of_unlike_sites_e": {"O1": -1.54, "O2": -1.5, "O3": -1.62, "O4": -1.62, "O5": -1.62, "O6": -1.62, "O7": -1.63, "O8": -1.63, "O9": -1.61, "O10": -1.5, "O11": -1.61, "O12": -1.56, "O13": -1.55, "O14": -1.54}, "mean_basin_volumes_Å3": {"Cs": 37.6, "H": 1.2, "Si": 2.5, "P": 2.8, "O": 16.6}}, "ground_state": {"method": "r²SCAN", "program": "our DFT code", "energy_above_hull_meV_per_atom": 0, "magnetic_order": "none"}, "notes_on_the_results": {"notes": ["The basins leave out 4% of the cell, where the density is under 0.001 electrons per bohr³."]}, "run_times": {"this_property": ["Our DFT code, r²SCAN single point with Bader charges (46 atoms, 4×4×4 k-mesh): 39 s on 16 vCPUs (AMD EPYC)."]}}